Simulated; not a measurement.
{"material": "amorphous SiO₂/largely crystalline HfO₂ with an oxide layer of 50% Ce and 50% Y", "family": "dipole layers between amorphous silica and largely crystalline hafnia", "design": {"dopant": "Y", "codopant": "Ce", "share": 50}, "added_cations_1e14_per_cm2": {"Ce": 3.63, "Y": 3.63}, "method": "Learned potentials made this structure. NEP89 quenched the two films, and PET-MAD relaxed them, and then, with every mass set to 25 u, melted the middle of the stack at 5000 K, held it at 3200 K for 4.5 ps, cooled it to 1400 K in 9 ps and then to 100 K, and relaxed it. r²SCAN at 500 eV (PAW, Γ point, dipole correction) then relaxed it for up to 12 steps, towards 0.12 eV/Å. Atoms tagged 0 stayed where the potentials put them, and those tagged 2 moved as one body. The undoped stacks' and crystalline oxides' values were calculated beforehand in the DFT code, with the same PAW files. A threshold shift is the vacuum step of a blank, which is the same stack with a layer of HfO₂, less this stack's.", "check_against_measurements": "This method missed its check: for six elements, differences between mean shifts were 0.32 V off, where 0.25 was allowed and predicting no change gives 0.44. That supports a large change's direction, and not its size. The other quantities are unchecked. No measured shift was compared for Ce. Measured with Y alone, in other stacks: −0.14 V for 0.1 nm of its oxide, and −0.22 V for 0.7 nm (Zheng et al., IEEE Transactions on Electron Devices, 2022).", "limits": "There is no silicon channel, gate metal or fixed charge, and the layer was put at the interface by hand. The potentials have no explicit long-range electrostatics. PET-MAD's energies favour large dipoles more than r²SCAN's do, so it probably exaggerates differences between layers. The slab's free faces can set its gap. The melt's height is fixed by an assumed volume for each oxide, which the added thickness mostly repeats.", "note": "This is one small glass. Its step scatters from glass to glass by 0.6 to 1.2 V, depending on the layer, so only the mean of many is a prediction. A state's shares are as the DFT code divides it among the atoms, and another division would give other shares.", "zero_of_the_shifts": "The blank only adds HfO₂ to HfO₂, which should shift nothing, yet its vacuum step lies 0.26 ± 0.05 V from that of the stack with no layer, for an unknown cause. So the zero of these shifts is unsure by about that much, and those from the blank were mostly more negative than the measured ones.", "threshold_shift_of_all_cells_V": {"mean": -0.413, "standard_error": 0.062, "cells": 125, "mean_from_the_stack_with_no_layer": -0.145}, "r2SCAN": {"vacuum_step_hafnia_less_silica_eV": -0.304, "slab_gap_eV": 0.747, "highest_filled_state_shares": {"Si": 0.0, "O": 0.89, "Hf": 0.01, "Ce": 0.04, "Y": 0.06}, "lowest_empty_state_shares": {"Si": 0.0, "O": 0.04, "Hf": 0.0, "Ce": 0.96, "Y": 0.0}, "threshold_shift_V": -1.301, "largest_force_left_eV_per_angstrom": 1.982, "dopants": {"Ce": {"effective_coordination_number": 3.42, "oxygen_bond_angstrom": 2.128, "share_of_its_oxygens_on_Si": 0.46, "share_of_its_oxygens_on_Hf": 0.15}, "Y": {"effective_coordination_number": 4.89, "oxygen_bond_angstrom": 2.247, "share_of_its_oxygens_on_Si": 0.24, "share_of_its_oxygens_on_Hf": 0.53}}, "Si_O_Si_bridges": 43, "oxygens_on_one_Si": 10, "O_O_bonds": 0}, "structure_from_the_learned_potentials": {"cell_angstrom": [10.5, 10.5, 30.0], "elements": "Si Si O O Si O O Si O Si Si Si O O O O Si Si O O O O Si O O O O O Si O Si O O O O O Si O Si O Si O O O O O O O O O Si O Si Si Si Si O Si O O O O O Si Si O O O O O O Si O Hf O Hf O O O O O O O O O Hf O Hf Hf O O O O O O Hf Hf O Hf Hf O O O O O O Hf Hf O Hf Hf Hf O O Hf O Hf O O Hf O Hf O O Hf Hf O Hf O O O O O O Hf O O O O Hf O Hf O O O Ce O O O O Ce Ce Y O Y O Y O O O O O Y O O Ce", "tags": "0110000100011010001011010101101001010110101110000001011100011110110101012221211111212112122112121111211222211121222122222222121122211122112211111111111111111111111111", "positions_angstrom": [[4.136, 7.156, 6.594], [6.416, 7.689, 14.049], [5.866, 3.407, 10.654], [8.192, 3.64, 8.912], [0.783, 10.255, 6.246], [3.46, 0.611, 9.278], [5.888, 6.121, 8.813], [4.221, 6.604, 11.949], [10.328, 5.417, 8.191], [1.398, 2.364, 6.739], [1.23, 7.497, 6.165], [6.388, 8.994, 16.521], [4.199, 5.165, 11.251], [1.045, 3.868, 6.315], [3.292, 2.793, 10.685], [9.166, 0.664, 9.111], [3.33, 0.616, 7.671], [4.938, 7.411, 9.209], [7.113, 6.484, 14.874], [4.761, 0.127, 7.131], [5.346, 6.933, 13.038], [0.597, 3.46, 13.15], [5.347, 4.935, 7.79], [2.536, 0.704, 11.909], [4.253, 4.158, 8.7], [5.639, 8.732, 15.037], [7.31, 9.97, 7.347], [1.198, 6.247, 10.199], [10.44, 9.097, 10.683], [4.71, 5.647, 6.475], [8.735, 3.135, 10.415], [0.608, 2.029, 8.12], [0.932, 1.259, 5.61], [0.75, 10.405, 10.064], [3.703, 7.352, 8.153], [2.702, 6.644, 12.552], [5.804, 9.42, 7.415], [7.802, 1.933, 10.981], [9.904, 4.557, 12.9], [8.168, 1.87, 6.965], [0.097, 1.254, 9.43], [9.794, 10.191, 6.842], [9.111, 0.212, 14.046], [5.174, 0.994, 11.274], [1.577, 9.027, 18.836], [0.265, 6.257, 5.722], [1.03, 7.616, 7.794], [5.348, 8.243, 6.347], [2.071, 10.156, 7.264], [5.714, 8.797, 8.919], [7.937, 3.423, 7.339], [10.27, 2.431, 10.496], [8.584, 0.428, 7.589], [3.602, 1.179, 10.817], [4.38, 3.903, 10.297], [1.282, 6.781, 11.749], [6.418, 3.913, 7.162], [10.377, 4.962, 6.628], [2.784, 7.264, 5.737], [4.404, 7.61, 10.706], [1.037, 8.368, 11.621], [0.254, 5.945, 12.653], [9.355, 9.678, 11.726], [0.256, 6.779, 8.959], [6.302, 2.134, 11.594], [8.0, 8.934, 16.346], [2.973, 2.084, 7.041], [9.84, 7.972, 9.644], [0.846, 8.879, 5.395], [9.009, 4.698, 14.219], [8.918, 4.305, 6.384], [8.863, 9.302, 13.278], [3.378, 0.312, 24.541], [9.997, 7.309, 23.078], [5.864, 2.06, 22.778], [8.286, 5.551, 20.478], [5.861, 5.559, 22.785], [5.685, 7.673, 17.247], [5.899, 10.442, 17.093], [7.122, 3.795, 20.737], [4.362, 5.529, 18.941], [1.549, 5.578, 18.852], [0.612, 9.058, 22.785], [2.301, 9.516, 16.224], [0.61, 5.56, 22.791], [0.36, 7.306, 19.154], [10.438, 0.561, 17.141], [2.084, 2.06, 24.17], [5.691, 0.294, 19.134], [8.626, 3.808, 24.546], [8.587, 2.065, 22.582], [4.25, 9.05, 18.922], [9.678, 0.3, 20.956], [3.34, 2.067, 22.586], [6.962, 2.144, 18.748], [9.997, 3.81, 23.075], [3.04, 2.036, 20.408], [1.902, 7.3, 20.641], [0.393, 3.86, 19.077], [8.234, 2.073, 20.535], [5.862, 9.059, 22.782], [1.896, 0.313, 20.651], [1.94, 3.767, 20.569], [3.338, 9.058, 22.589], [3.375, 3.809, 24.544], [8.584, 5.559, 22.589], [2.083, 5.558, 24.174], [2.993, 9.051, 20.471], [2.493, 3.14, 15.811], [8.255, 9.054, 20.51], [2.083, 9.058, 24.173], [0.352, 0.259, 19.257], [8.626, 0.312, 24.536], [8.624, 7.309, 24.548], [7.332, 9.058, 24.17], [9.704, 7.282, 20.898], [10.0, 0.31, 23.069], [6.185, 3.808, 24.595], [3.335, 5.559, 22.588], [7.334, 2.06, 24.166], [3.375, 7.309, 24.543], [4.75, 0.31, 23.071], [6.187, 0.311, 24.595], [0.935, 3.808, 24.601], [2.983, 5.553, 20.427], [7.332, 5.558, 24.173], [6.797, 9.026, 19.119], [5.675, 3.829, 19.287], [0.937, 0.31, 24.596], [0.934, 7.312, 24.605], [6.184, 7.31, 24.598], [7.184, 7.25, 20.774], [4.441, 0.309, 20.874], [9.568, 2.021, 19.058], [4.746, 3.809, 23.07], [8.586, 9.056, 22.587], [4.47, 3.788, 20.911], [4.436, 7.308, 20.917], [0.612, 2.061, 22.782], [4.747, 7.307, 23.072], [7.383, 3.83, 16.298], [5.73, 7.259, 19.289], [9.5, 5.62, 18.862], [1.617, 1.996, 18.753], [9.857, 8.282, 14.065], [3.257, 7.892, 16.843], [4.543, 4.469, 14.155], [6.867, 5.516, 18.9], [8.96, 4.303, 11.538], [4.407, 2.085, 18.89], [0.619, 1.183, 12.896], [6.492, 4.309, 14.357], [8.598, 2.132, 17.067], [7.146, 0.383, 20.648], [2.111, 1.33, 16.606], [7.41, 8.596, 13.13], [8.93, 5.53, 16.489], [6.475, 2.5, 13.134], [1.217, 0.733, 14.64], [10.062, 3.744, 17.137], [9.721, 3.874, 20.848], [9.574, 9.089, 18.993], [2.44, 4.639, 14.463], [2.711, 6.443, 15.661], [0.004, 7.279, 17.014], [10.189, 9.167, 16.001]]}, "structure_after_r2SCAN": {"cell_angstrom": [10.5, 10.5, 30.0], "elements": "Si Si O O Si O O Si O Si Si Si O O O O Si Si O O O O Si O O O O O Si O Si O O O O O Si O Si O Si O O O O O O O O O Si O Si Si Si Si O Si O O O O O Si Si O O O O O O Si O Hf O Hf O O O O O O O O O Hf O Hf Hf O O O O O O Hf Hf O Hf Hf O O O O O O Hf Hf O Hf Hf Hf O O Hf O Hf O O Hf O Hf O O Hf Hf O Hf O O O O O O Hf O O O O Hf O Hf O O O Ce O O O O Ce Ce Y O Y O Y O O O O O Y O O Ce", "tags": "0110000100011010001011010101101001010110101110000001011100011110110101012221211111212112122112121111211222211121222122222222121122211122112211111111111111111111111111", "positions_angstrom": [[4.136, 7.156, 6.594], [6.057, 7.824, 13.916], [5.711, 3.554, 10.892], [8.192, 3.64, 8.912], [0.783, 10.255, 6.246], [3.46, 0.611, 9.278], [5.888, 6.121, 8.813], [4.007, 6.637, 11.872], [10.328, 5.417, 8.191], [1.398, 2.364, 6.739], [1.23, 7.497, 6.165], [5.178, 9.172, 16.176], [3.832, 5.233, 11.121], [1.045, 3.868, 6.315], [3.18, 2.774, 10.642], [9.166, 0.664, 9.111], [3.33, 0.616, 7.671], [4.938, 7.411, 9.209], [6.839, 6.784, 14.889], [4.761, 0.127, 7.131], [5.255, 6.692, 12.929], [0.245, 3.468, 13.167], [5.347, 4.935, 7.79], [2.462, 0.673, 11.888], [4.253, 4.158, 8.7], [4.894, 8.762, 14.58], [7.31, 9.97, 7.347], [1.166, 6.341, 10.234], [10.234, 9.106, 10.606], [4.71, 5.647, 6.475], [8.68, 3.124, 10.401], [0.608, 2.029, 8.12], [0.932, 1.259, 5.61], [0.674, 10.39, 10.097], [3.703, 7.352, 8.153], [2.566, 6.895, 12.529], [5.804, 9.42, 7.415], [7.675, 1.978, 10.956], [9.66, 4.641, 12.816], [8.168, 1.87, 6.965], [0.091, 1.262, 9.444], [9.794, 10.191, 6.842], [9.067, 0.28, 13.713], [5.101, 1.043, 11.274], [0.501, 8.972, 18.491], [0.265, 6.257, 5.722], [1.03, 7.616, 7.794], [5.348, 8.243, 6.347], [2.071, 10.156, 7.264], [5.714, 8.797, 8.919], [7.937, 3.423, 7.339], [10.218, 2.415, 10.528], [8.584, 0.428, 7.589], [3.538, 1.181, 10.808], [4.242, 3.925, 10.305], [1.12, 6.866, 11.796], [6.418, 3.913, 7.162], [10.377, 4.962, 6.628], [2.784, 7.264, 5.737], [4.397, 7.661, 10.695], [0.725, 8.432, 11.691], [0.068, 5.978, 12.599], [8.95, 9.575, 11.445], [0.256, 6.779, 8.959], [6.217, 2.173, 11.657], [6.788, 9.605, 16.163], [2.973, 2.084, 7.041], [9.766, 7.956, 9.539], [0.846, 8.879, 5.395], [8.585, 4.807, 13.991], [8.918, 4.305, 6.384], [8.526, 9.367, 13.02], [2.199, 0.222, 24.192], [8.819, 7.22, 22.728], [4.685, 1.97, 22.428], [7.133, 5.473, 20.098], [4.683, 5.469, 22.435], [4.533, 7.758, 16.814], [4.24, 10.447, 16.716], [5.96, 3.719, 20.326], [3.24, 5.535, 18.564], [0.47, 5.486, 18.567], [-0.566, 8.968, 22.436], [1.132, 9.405, 15.715], [-0.568, 5.471, 22.441], [-0.708, 7.215, 18.903], [9.432, 0.528, 16.83], [0.906, 1.971, 23.82], [4.55, 0.168, 18.878], [7.448, 3.719, 24.197], [7.409, 1.975, 22.232], [3.145, 8.942, 18.631], [8.539, 0.21, 20.579], [2.162, 1.977, 22.236], [5.819, 2.047, 18.365], [8.819, 3.72, 22.725], [1.902, 1.937, 20.14], [0.772, 7.22, 20.341], [-0.658, 3.744, 18.792], [7.088, 2.011, 20.158], [4.684, 8.969, 22.433], [0.757, 0.217, 20.371], [0.81, 3.676, 20.277], [2.16, 8.968, 22.239], [2.197, 3.72, 24.194], [7.406, 5.469, 22.24], [0.905, 5.469, 23.825], [1.872, 8.96, 20.158], [2.624, 3.278, 16.685], [7.143, 8.984, 20.121], [0.905, 8.968, 23.823], [-0.715, 0.213, 18.928], [7.448, 0.222, 24.187], [7.446, 7.22, 24.198], [6.154, 8.968, 23.821], [8.538, 7.211, 20.555], [8.822, 0.22, 22.72], [5.007, 3.719, 24.246], [2.156, 5.469, 22.238], [6.156, 1.971, 23.817], [2.196, 7.219, 24.193], [3.572, 0.22, 22.722], [5.009, 0.222, 24.246], [-0.244, 3.718, 24.252], [1.903, 5.47, 20.079], [6.154, 5.468, 23.823], [5.738, 8.998, 18.665], [4.546, 3.765, 18.825], [-0.241, 0.221, 24.246], [-0.244, 7.222, 24.256], [5.006, 7.22, 24.249], [6.038, 7.2, 20.334], [3.315, 0.185, 20.584], [8.478, 1.961, 18.712], [3.568, 3.72, 22.721], [7.408, 8.966, 22.238], [3.333, 3.704, 20.486], [3.306, 7.22, 20.562], [-0.566, 1.972, 22.433], [3.569, 7.218, 22.722], [6.679, 3.912, 15.919], [4.585, 7.214, 18.858], [8.434, 5.539, 18.511], [0.58, 1.875, 18.464], [9.258, 8.28, 13.946], [1.966, 7.726, 16.461], [4.04, 4.251, 13.98], [5.727, 5.434, 18.524], [8.831, 4.371, 11.411], [3.245, 1.799, 18.608], [0.649, 1.231, 13.006], [5.997, 4.491, 13.988], [7.697, 2.08, 16.665], [6.02, 0.3, 20.332], [2.155, 1.254, 16.758], [6.966, 8.868, 13.02], [8.37, 5.484, 16.112], [6.38, 2.457, 13.212], [1.744, 1.85, 14.575], [9.288, 3.597, 16.805], [8.554, 3.783, 20.503], [8.506, 8.99, 18.601], [2.036, 3.988, 14.789], [1.676, 6.115, 15.385], [-0.763, 7.228, 16.77], [9.063, 9.156, 15.969]]}, "run_times": ["melt and quench of 2 cells with the learned potential PET-MAD, 64 runs (166 atoms): 2,122 to 6,489 s each on 4 vCPUs (AMD EPYC, Intel Xeon).", "r²SCAN relaxation, 128 runs (166 atoms): 437 to 18,633 s each on 16 vCPUs (AMD EPYC, Intel Xeon).", "HSE06 single point, 4 runs (166 atoms): 492 to 839 s each on 16 vCPUs (AMD EPYC)."]}